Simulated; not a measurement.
{"material": "amorphous SiO₂/largely crystalline HfO₂ with an oxide layer of 50% Ba and 50% Te", "family": "dipole layers between amorphous silica and largely crystalline hafnia", "design": {"dopant": "Te", "codopant": "Ba", "share": 50}, "added_cations_1e14_per_cm2": {"Ba": 3.63, "Te": 3.63}, "method": "Learned potentials made this structure. NEP89 quenched the two films, and PET-MAD relaxed them, and then, with every mass set to 25 u, melted the middle of the stack at 5000 K, held it at 3200 K for 4.5 ps, cooled it to 1400 K in 9 ps and then to 100 K, and relaxed it. r²SCAN at 500 eV (PAW, Γ point, dipole correction) then relaxed it for up to 12 steps, towards 0.12 eV/Å. Atoms tagged 0 stayed where the potentials put them, and those tagged 2 moved as one body. The undoped stacks' and crystalline oxides' values were calculated beforehand in the DFT code, with the same PAW files. A threshold shift is the vacuum step of a blank, which is the same stack with a layer of HfO₂, less this stack's.", "check_against_measurements": "This method missed its check: for six elements, differences between mean shifts were 0.32 V off, where 0.25 was allowed and predicting no change gives 0.44. That supports a large change's direction, and not its size. The other quantities are unchecked. No measured shift was compared for Ba. No measured shift was compared for Te.", "limits": "There is no silicon channel, gate metal or fixed charge, and the layer was put at the interface by hand. The potentials have no explicit long-range electrostatics. PET-MAD's energies favour large dipoles more than r²SCAN's do, so it probably exaggerates differences between layers. The slab's free faces can set its gap. The melt's height is fixed by an assumed volume for each oxide, which the added thickness mostly repeats.", "note": "This is one small glass. Its step scatters from glass to glass by 0.6 to 1.2 V, depending on the layer, so only the mean of many is a prediction. A state's shares are as the DFT code divides it among the atoms, and another division would give other shares.", "zero_of_the_shifts": "The blank only adds HfO₂ to HfO₂, which should shift nothing, yet its vacuum step lies 0.26 ± 0.05 V from that of the stack with no layer, for an unknown cause. So the zero of these shifts is unsure by about that much, and those from the blank were mostly more negative than the measured ones.", "threshold_shift_of_all_cells_V": {"mean": -1.042, "standard_error": 0.08, "cells": 127, "mean_from_the_stack_with_no_layer": -0.766}, "r2SCAN": {"vacuum_step_hafnia_less_silica_eV": -0.932, "slab_gap_eV": 2.229, "highest_filled_state_shares": {"O": 0.94, "Si": 0.03, "Hf": 0.0, "Ba": 0.03, "Te": 0.0}, "lowest_empty_state_shares": {"O": 0.43, "Si": 0.0, "Hf": 0.05, "Ba": 0.02, "Te": 0.49}, "threshold_shift_V": -0.419, "largest_force_left_eV_per_angstrom": 0.086, "dopants": {"Ba": {"effective_coordination_number": 5.85, "oxygen_bond_angstrom": 2.731, "share_of_its_oxygens_on_Si": 0.55, "share_of_its_oxygens_on_Hf": 0.32}, "Te": {"effective_coordination_number": 2.97, "oxygen_bond_angstrom": 1.885, "share_of_its_oxygens_on_Si": 0.08, "share_of_its_oxygens_on_Hf": 0.58}}, "Si_O_Si_bridges": 46, "oxygens_on_one_Si": 5, "O_O_bonds": 0}, "structure_from_the_learned_potentials": {"cell_angstrom": [10.5, 10.5, 30.0], "elements": "O O O O Si O O Si O Si O Si O O O O O Si Si O O Si Si Si O Si O O O Si O O O Si Si O O O Si O Si O O Si O Si O O Si O O O O O Si O O O O O O Si O Si Si O O O Si O O Si O O Hf O O O O O Hf O Hf Hf O O O Hf Hf O Hf Hf O O Hf Hf O O O O O O O O O Hf O O Hf Hf O O O O O O O Hf O O O Hf Hf Hf O Hf Hf O O O Hf O O O Hf O O O Hf O Hf O Hf O Ba Ba O O O O O O Ba O Te O Te O Te Te O O Ba O", "tags": "11101010110011101010101001111111010100000111000000000001100111001111000111221212221211212222211111112212122121221211212111211122221221122111212211111111111111111111", "positions_angstrom": [[1.04, 4.822, 13.054], [7.798, 8.108, 10.007], [0.338, 2.236, 12.236], [5.884, 2.443, 5.675], [1.307, 3.221, 13.043], [0.564, 1.267, 5.59], [5.05, 1.71, 12.183], [8.22, 1.629, 8.475], [8.863, 5.829, 9.093], [3.938, 5.414, 10.605], [4.979, 0.571, 7.441], [3.121, 4.092, 7.858], [6.921, 10.024, 11.83], [0.492, 8.542, 10.305], [7.305, 0.656, 20.319], [8.508, 2.124, 5.436], [9.191, 8.706, 12.157], [9.2, 8.319, 6.052], [1.437, 7.833, 9.132], [8.0, 7.351, 5.446], [5.527, 0.804, 10.032], [5.835, 0.018, 8.694], [7.607, 8.525, 11.62], [1.862, 1.843, 8.952], [3.276, 1.653, 5.806], [4.402, 7.791, 9.216], [8.612, 1.945, 9.987], [3.233, 4.931, 9.249], [0.064, 3.981, 10.071], [1.969, 6.168, 13.059], [8.804, 3.5, 11.874], [0.969, 6.286, 9.236], [7.012, 6.582, 7.723], [10.196, 5.505, 9.911], [3.934, 6.487, 6.345], [2.911, 8.208, 9.741], [9.583, 1.3, 7.672], [5.411, 6.386, 5.651], [4.66, 1.943, 6.625], [0.157, 7.94, 5.403], [6.974, 6.236, 6.122], [1.1, 7.541, 12.694], [3.167, 2.02, 10.078], [9.83, 2.7, 10.872], [1.915, 0.639, 7.861], [9.534, 1.0, 6.068], [1.792, 3.168, 7.99], [2.84, 7.321, 5.486], [8.152, 7.243, 8.684], [7.395, 0.229, 8.287], [2.162, 9.77, 5.6], [4.149, 7.168, 7.787], [7.429, 4.682, 5.804], [3.195, 5.057, 6.57], [1.643, 8.293, 5.983], [4.297, 9.729, 11.995], [4.949, 6.631, 10.232], [9.048, 9.944, 5.801], [7.467, 2.858, 7.717], [3.008, 5.96, 11.814], [5.811, 8.695, 18.975], [5.457, 0.222, 11.553], [4.41, 3.12, 7.714], [1.981, 0.748, 6.215], [3.947, 2.63, 11.395], [0.639, 1.572, 9.959], [5.444, 8.984, 9.024], [2.814, 2.889, 12.541], [7.337, 3.072, 6.109], [9.196, 7.953, 7.655], [1.437, 8.235, 7.58], [10.374, 7.752, 11.627], [5.985, 6.393, 18.165], [9.25, 8.707, 18.914], [2.275, 0.534, 24.169], [0.522, 6.933, 24.593], [6.174, 3.188, 14.974], [2.278, 9.781, 22.585], [5.98, 3.415, 18.886], [5.776, 9.788, 22.581], [9.274, 0.535, 24.167], [5.775, 7.261, 22.782], [9.307, 10.067, 20.437], [5.775, 0.538, 24.166], [0.564, 2.04, 17.068], [9.356, 0.975, 18.979], [5.775, 2.011, 22.776], [7.714, 2.239, 19.097], [7.526, 8.375, 23.065], [7.526, 4.492, 24.538], [5.775, 5.787, 24.17], [0.526, 3.12, 23.067], [4.026, 4.492, 24.542], [0.485, 3.425, 20.934], [7.593, 7.436, 19.267], [0.562, 2.107, 19.273], [2.374, 9.326, 14.724], [4.015, 3.493, 20.978], [4.142, 4.874, 16.74], [2.076, 3.501, 18.904], [0.525, 4.49, 24.538], [9.276, 7.256, 22.772], [0.542, 0.683, 20.838], [7.528, 6.935, 24.592], [7.581, 8.623, 20.936], [7.526, 3.125, 23.064], [2.275, 7.253, 22.779], [5.141, 0.49, 15.633], [4.024, 8.373, 23.069], [9.311, 4.818, 20.421], [7.525, 9.742, 24.54], [0.524, 9.74, 24.536], [7.605, 3.366, 20.919], [2.275, 2.003, 22.777], [4.025, 8.57, 20.909], [0.474, 8.633, 20.839], [4.023, 6.933, 24.597], [5.738, 4.552, 20.49], [9.276, 2.006, 22.778], [4.204, 5.912, 20.257], [4.157, 0.588, 20.207], [2.354, 4.722, 20.374], [4.024, 3.124, 23.067], [4.067, 7.524, 19.084], [2.308, 6.193, 18.604], [2.31, 10.146, 20.418], [2.275, 5.784, 24.17], [5.774, 4.539, 22.583], [4.024, 1.683, 24.593], [4.026, 9.742, 24.542], [5.709, 9.967, 20.544], [7.524, 1.685, 24.591], [9.273, 9.784, 22.582], [7.399, 5.893, 20.532], [2.467, 6.018, 16.541], [9.276, 4.533, 22.581], [0.525, 1.682, 24.596], [0.613, 5.932, 20.543], [0.488, 7.42, 19.16], [2.314, 8.66, 19.011], [9.275, 5.786, 24.164], [9.303, 3.516, 18.872], [0.526, 8.37, 23.064], [2.277, 4.532, 22.586], [7.079, 4.789, 12.751], [4.973, 8.347, 14.228], [7.16, 1.704, 17.193], [2.692, 6.355, 14.478], [1.245, 2.713, 14.604], [1.978, 0.766, 18.792], [3.646, 7.864, 16.836], [6.841, 7.448, 12.478], [1.83, 10.383, 12.124], [6.158, 6.225, 15.232], [2.184, 9.206, 16.563], [4.707, 4.074, 11.153], [6.717, 1.436, 15.363], [0.906, 4.81, 16.359], [6.067, 5.084, 16.682], [10.434, 3.282, 15.903], [9.872, 6.264, 11.331], [1.007, 7.686, 16.814], [3.936, 2.077, 17.854], [9.262, 6.249, 18.854]]}, "structure_after_r2SCAN": {"cell_angstrom": [10.5, 10.5, 30.0], "elements": "O O O O Si O O Si O Si O Si O O O O O Si Si O O Si Si Si O Si O O O Si O O O Si Si O O O Si O Si O O Si O Si O O Si O O O O O Si O O O O O O Si O Si Si O O O Si O O Si O O Hf O O O O O Hf O Hf Hf O O O Hf Hf O Hf Hf O O Hf Hf O O O O O O O O O Hf O O Hf Hf O O O O O O O Hf O O O Hf Hf Hf O Hf Hf O O O Hf O O O Hf O O O Hf O Hf O Hf O Ba Ba O O O O O O Ba O Te O Te O Te Te O O Ba O", "tags": "11101010110011101010101001111111010100000111000000000001100111001111000111221212221211212222211111112212122121221211212111211122221221122111212211111111111111111111", "positions_angstrom": [[1.053, 4.891, 13.017], [7.821, 8.162, 9.97], [0.317, 2.286, 12.224], [5.884, 2.443, 5.675], [1.306, 3.286, 12.985], [0.564, 1.267, 5.59], [5.032, 1.726, 12.165], [8.22, 1.629, 8.475], [8.848, 5.831, 9.11], [3.96, 5.418, 10.562], [4.979, 0.571, 7.441], [3.121, 4.092, 7.858], [6.943, 10.074, 11.82], [0.497, 8.568, 10.275], [7.654, 0.758, 20.108], [8.508, 2.124, 5.436], [9.222, 8.772, 12.128], [9.2, 8.319, 6.052], [1.441, 7.835, 9.129], [8.0, 7.351, 5.446], [5.565, 0.848, 10.011], [5.835, 0.018, 8.694], [7.649, 8.587, 11.576], [1.862, 1.843, 8.952], [3.276, 1.653, 5.806], [4.405, 7.796, 9.215], [8.631, 1.93, 9.983], [3.226, 4.944, 9.228], [0.071, 3.996, 10.069], [2.012, 6.216, 12.993], [8.779, 3.538, 11.838], [0.96, 6.295, 9.236], [7.012, 6.582, 7.723], [10.19, 5.521, 9.923], [3.934, 6.487, 6.345], [2.916, 8.203, 9.738], [9.583, 1.3, 7.672], [5.411, 6.386, 5.651], [4.66, 1.943, 6.625], [0.157, 7.94, 5.403], [6.974, 6.236, 6.122], [1.128, 7.584, 12.664], [3.186, 2.009, 10.043], [9.815, 2.727, 10.868], [1.915, 0.639, 7.861], [9.534, 1.0, 6.068], [1.792, 3.168, 7.99], [2.84, 7.321, 5.486], [8.152, 7.243, 8.684], [7.395, 0.229, 8.287], [2.162, 9.77, 5.6], [4.149, 7.168, 7.787], [7.429, 4.682, 5.804], [3.195, 5.057, 6.57], [1.643, 8.293, 5.983], [4.322, 9.736, 11.907], [4.982, 6.627, 10.201], [9.048, 9.944, 5.801], [7.467, 2.858, 7.717], [3.008, 5.98, 11.73], [6.165, 8.801, 18.744], [5.471, 0.256, 11.522], [4.41, 3.12, 7.714], [1.981, 0.748, 6.215], [3.952, 2.646, 11.352], [0.655, 1.578, 9.967], [5.437, 8.995, 9.029], [2.805, 2.955, 12.459], [7.337, 3.072, 6.109], [9.196, 7.953, 7.655], [1.437, 8.235, 7.58], [10.391, 7.793, 11.608], [6.343, 6.524, 17.885], [9.6, 8.81, 18.702], [2.64, 0.645, 23.95], [0.888, 7.044, 24.375], [6.341, 3.188, 14.888], [2.644, 9.892, 22.366], [6.347, 3.531, 18.65], [6.141, 9.899, 22.363], [9.64, 0.646, 23.948], [6.141, 7.372, 22.564], [9.662, 10.161, 20.229], [6.14, 0.649, 23.947], [0.877, 2.105, 16.938], [9.71, 1.081, 18.8], [6.14, 2.122, 22.557], [8.062, 2.329, 18.88], [7.892, 8.486, 22.846], [7.891, 4.604, 24.32], [6.14, 5.899, 23.952], [0.892, 3.232, 22.848], [4.392, 4.603, 24.323], [0.831, 3.53, 20.713], [7.947, 7.537, 19.04], [0.934, 2.187, 19.09], [2.548, 9.393, 14.583], [4.378, 3.598, 20.755], [4.441, 4.966, 16.592], [2.442, 3.599, 18.693], [0.891, 4.602, 24.32], [9.641, 7.367, 22.554], [0.91, 0.775, 20.64], [7.894, 7.046, 24.374], [7.936, 8.721, 20.711], [7.892, 3.236, 22.846], [2.641, 7.365, 22.56], [5.54, 0.442, 15.398], [4.39, 8.484, 22.85], [9.663, 4.914, 20.195], [7.891, 9.854, 24.322], [0.889, 9.851, 24.317], [7.976, 3.466, 20.687], [2.641, 2.115, 22.559], [4.392, 8.664, 20.685], [0.833, 8.737, 20.632], [4.389, 7.044, 24.378], [6.098, 4.64, 20.281], [9.642, 2.118, 22.559], [4.594, 6.004, 19.996], [4.53, 0.686, 19.999], [2.715, 4.824, 20.156], [4.39, 3.235, 22.848], [4.43, 7.635, 18.861], [2.647, 6.293, 18.45], [2.681, 10.244, 20.216], [2.64, 5.895, 23.952], [6.14, 4.65, 22.365], [4.39, 1.795, 24.374], [4.392, 9.853, 24.324], [6.073, 10.063, 20.327], [7.89, 1.796, 24.372], [9.638, 9.895, 22.364], [7.741, 5.996, 20.293], [2.743, 6.075, 16.401], [9.642, 4.644, 22.362], [0.891, 1.793, 24.378], [0.955, 6.025, 20.349], [0.832, 7.509, 18.978], [2.669, 8.771, 18.799], [9.64, 5.898, 23.946], [9.648, 3.624, 18.608], [0.892, 8.481, 22.846], [2.643, 4.644, 22.367], [7.029, 4.86, 12.634], [5.16, 8.444, 14.138], [7.47, 1.708, 17.007], [2.829, 6.398, 14.357], [1.288, 2.789, 14.537], [2.362, 0.866, 18.598], [3.906, 7.962, 16.638], [6.892, 7.491, 12.407], [1.863, 10.423, 12.09], [6.376, 6.253, 15.013], [2.422, 9.283, 16.421], [4.729, 4.078, 11.099], [7.046, 1.486, 15.174], [1.166, 4.888, 16.298], [6.358, 5.159, 16.486], [10.62, 3.399, 15.93], [9.872, 6.309, 11.327], [1.278, 7.756, 16.688], [4.298, 2.171, 17.631], [9.618, 6.346, 18.651]]}, "run_times": ["melt and quench of 2 cells with the learned potential PET-MAD, 64 runs (164 atoms): 2,436 to 5,922 s each on 4 vCPUs (AMD EPYC, Intel Xeon).", "r²SCAN relaxation, 127 runs (164 atoms): 134 to 1,048 s each on 16 vCPUs (AMD EPYC, Intel Xeon).", "HSE06 single point, 4 runs (164 atoms): 400 to 877 s each on 16 vCPUs (AMD EPYC, Intel Xeon)."]}